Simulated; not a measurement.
{"formula": "CaCN2", "space_group": "R-3m", "property": "surface energy and band edges", "of": {"face": "(1 0 -1 4)", "termination": "N, with CaC at 0.80 Å beneath it as cut"}, "method": {"name": "r²SCAN on a slab, with HSE06 for the band edges that are marked so", "program": "dft", "known_error": "In our tests on ten faces, ionisation energies were on average 0.4 eV off in HSE06 and 0.8 in r²SCAN, and up to 1.1 and 1.7 too low (MgO), and seven faces' affinities 0.3 and 0.4 eV off on average, and up to 0.9 and 1.2; the surface energy is untested."}, "notes": ["The band edges are the crystal's own, and leave out the face's states in the gap.", "The cut breaks 16.7 Ca–N (2.46 Å) bonds per nm², for the two new faces together.", "The slab is bare and stoichiometric. A learned potential (PET-OMat) chose its cut and starting positions, from which r²SCAN relaxed it, with its middle held. A reconstruction may have been missed.", "The remaining notes are on the crystal's structure and ground state.", "The gap in r²SCAN is typically 20 to 30% too narrow, by our tests."], "values": {"surface_energy_J_per_m2": 1.12, "ionisation_energy_eV": 5.71, "electron_affinity_eV": 1.73, "ionisation_energy_hse06_eV": 6.22, "electron_affinity_hse06_eV": 1.4, "gap_at_face_eV": 3.29, "filled_surface_states_above_valence_top_eV": 0.7, "tensile_surface_stress_averaged_over_directions_N_per_m": -1.0, "outer_atoms_move_out_from_slab_middle_A": {"N": -0.27}}, "structure": {"cell": {"a": 3.683, "c": 14.795}, "sites": [["Ca", "3a", 0, 0, 0], ["C", "3b", 0, 0, 0.5], ["N", "6c", 0, 0, 0.417]], "relaxed_in": "r²SCAN", "starting_structure": "a measured one from the Crystallography Open Database", "slab": {"atoms": 36, "thickness_A": 21.7, "surface_cell": {"a": 3.68, "b": 6.51, "gamma": 90.0}}}, "ground_state": {"method": "r²SCAN", "program": "dft", "energy_above_hull_meV_per_atom": 0, "magnetic_order": "none"}, "run_times": {"this_property": ["The learned potential PET-OMat, first guess at the structure, which DFT may not use (4 atoms): 12 s on 4 vCPUs (AMD EPYC).", "The learned potential PET-OMat, screening and relaxations of candidate slabs, 3 runs (at most 128 atoms): from 57 s (1 face) to 4.2 min (14 faces) on 16 vCPUs (AMD EPYC), summing to 6.2 min.", "r²SCAN relaxation in a fixed cell, 6 runs (cell with vacuum): from 8 s (20 atoms, 15 k-points, 4 steps) to 15 s (36 atoms, 15 k-points, 6 steps) on 16 vCPUs (AMD EPYC), summing to 59 s.", "r²SCAN single point, 10 runs: from 7 s (4 atoms, 216 k-points) to 28 s (28 atoms, 24 k-points, cell with vacuum) on 4 vCPUs (AMD EPYC), summing to 2.7 min.", "r²SCAN single point, 2 runs (cell with vacuum): 13 s (40 atoms, 16 k-points) and 17 s (36 atoms, 24 k-points) on 16 vCPUs (AMD EPYC).", "r²SCAN single point with band energies, 3 runs (cell with vacuum): from 16 s (28 atoms, 24 k-points, bands at 33 k-points) to 27 s (40 atoms, 16 k-points, bands at 29 k-points) on 16 vCPUs (AMD EPYC), summing to 66 s.", "r²SCAN single point with band energies, 2 runs (4 atoms, bands at 1 k-point): 4 s (108 k-points) and 5 s (196 k-points) on 4 vCPUs (AMD EPYC).", "HSE06 single point with band energies (4 atoms, 108 k-points, bands at 3 k-points): 8 s on 16 vCPUs (AMD EPYC).", "HSE06 single point, 3 runs (cell with vacuum): from 63 s (20 atoms, 12 k-points) to 2.6 min (24 atoms, 8 k-points) on 16 vCPUs (AMD EPYC), summing to 5.2 min.", "Together these used 4.0 vCPU-hours.", "These runs were for 3 cuts of its faces together."]}}